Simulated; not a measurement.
{"material": "amorphous SiO₂/largely crystalline HfO₂ with an oxide layer of 75% Mo and 25% Gd", "family": "dipole layers between amorphous silica and largely crystalline hafnia", "design": {"dopant": "Mo", "codopant": "Gd", "share": 25}, "added_cations_1e14_per_cm2": {"Gd": 1.81, "Mo": 5.44}, "method": "Learned potentials made this structure. NEP89 quenched the two films, and PET-MAD relaxed them, and then, with every mass set to 25 u, melted the middle of the stack at 5000 K, held it at 3200 K for 4.5 ps, cooled it to 1400 K in 9 ps and then to 100 K, and relaxed it. r²SCAN in VASP at 420 eV (PAW, Γ point, dipole correction) then relaxed it for up to 12 steps, towards 0.12 eV/Å. Atoms tagged 0 stayed where the potentials put them, and those tagged 2 moved as one body. A threshold shift is the vacuum step of a blank, which is the same stack with a layer of HfO₂, less this stack's. The learned potential is poor for open 4f shells, so it melted Y in place of Gd, and only the DFT relaxation tells the two apart. There Gd is trivalent, with its 4f electrons held in the core, so their levels are left out of the gap. Our DFT code has no PAW file of Eu, Gd or Yb with 4f in the core, so VASP calculated these cells. The undoped ones are our DFT code's.", "check_against_measurements": "This method missed its check: for six elements, differences between mean shifts were 0.32 V off, where 0.25 was allowed and predicting no change gives 0.44. That supports a large change's direction, and not its size. The other quantities are unchecked. Measured with Gd alone, in other stacks: about −0.35 V from a cap of unknown dose, though +0.11 V without the gate's silicon overlayer (Caraveo-Frescas et al., Applied Physics Letters, 2012). No measured shift was compared for Mo.", "limits": "There is no silicon channel, gate metal or fixed charge, and the layer was put at the interface by hand. The potentials have no explicit long-range electrostatics. PET-MAD's energies favour large dipoles more than r²SCAN's do, so it probably exaggerates differences between layers. The slab's free faces can set its gap. The melt's height is fixed by an assumed volume for each oxide, which the added thickness mostly repeats.", "note": "This is one small glass. Its step scatters from glass to glass by 0.6 to 1.2 V, depending on the layer, so only the mean of many is a prediction. A state's shares are of its weight inside VASP's PAW spheres, and another division would give other shares.", "zero_of_the_shifts": "The blank only adds HfO₂ to HfO₂, which should shift nothing, yet its vacuum step lies 0.26 ± 0.05 V from that of the stack with no layer, for an unknown cause. So the zero of these shifts is unsure by about that much, and those from the blank were mostly more negative than the measured ones.", "threshold_shift_of_all_cells_V": {"mean": -0.372, "standard_error": 0.076, "cells": 127, "mean_from_the_stack_with_no_layer": -0.111}, "r2SCAN": {"vacuum_step_hafnia_less_silica_eV": -1.289, "slab_gap_eV": 2.165, "highest_filled_state_shares": {"O": 0.96, "Si": 0.0, "Hf": 0.01, "Mo": 0.03, "Gd": 0.01}, "lowest_empty_state_shares": {"O": 0.23, "Si": 0.0, "Hf": 0.09, "Mo": 0.68, "Gd": 0.0}, "threshold_shift_V": -0.107, "largest_force_left_eV_per_angstrom": 0.185, "dopants": {"Gd": {"effective_coordination_number": 4.74, "oxygen_bond_angstrom": 2.255, "share_of_its_oxygens_on_Si": 0.38, "share_of_its_oxygens_on_Hf": 0.25}, "Mo": {"effective_coordination_number": 4.02, "oxygen_bond_angstrom": 1.787, "share_of_its_oxygens_on_Si": 0.04, "share_of_its_oxygens_on_Hf": 0.6}}, "Si_O_Si_bridges": 46, "oxygens_on_one_Si": 4, "O_O_bonds": 0}, "structure_from_the_learned_potentials": {"cell_angstrom": [10.5, 10.5, 30.0], "elements": "O O Si O Si O O O O O Si Si O O O O O O O Si O O Si O O O O O Si O O O O Si O Si O Si O O Si O O O Si O O O Si O Si Si Si Si Si O O O O O O O O O Si Si Si Si O Si O Si O O O Hf O O O O O O O Hf Hf O O O O O Hf Hf O O O O O O Hf Hf O O Hf O Hf O O Hf Hf O Hf Hf O O Hf O Hf O O Hf O O O O O O Hf O Hf O O Hf O O O Hf O Hf Hf O O Hf Hf O Mo O O Mo O O O O O O O Mo O Mo O O Gd Mo O O O Gd O Mo O O O O O", "tags": "11101100100001111100010011001010101110101001101101000000001100000111111121221212111222211121221111211111122112211222122221212222112211121122211211111111111111111111111111111", "positions_angstrom": [[0.683, 3.652, 11.442], [10.312, 3.854, 9.058], [2.198, 0.451, 9.273], [2.556, 7.418, 8.503], [0.283, 2.743, 10.171], [5.151, 0.048, 12.104], [2.048, 0.667, 7.676], [3.734, 3.728, 5.743], [1.375, 9.608, 9.629], [0.396, 8.59, 7.459], [4.088, 7.032, 8.153], [5.14, 9.681, 6.624], [4.251, 5.845, 7.065], [2.592, 9.887, 12.258], [3.311, 1.894, 12.513], [9.519, 1.79, 10.271], [0.032, 7.5, 9.69], [0.899, 6.319, 11.709], [7.866, 5.01, 7.354], [4.957, 4.532, 6.427], [5.914, 10.472, 7.825], [8.158, 0.01, 9.169], [1.022, 4.642, 8.316], [4.654, 8.32, 7.363], [7.017, 1.889, 10.723], [3.805, 0.507, 14.335], [7.579, 8.41, 7.654], [7.849, 2.363, 8.093], [7.37, 2.349, 12.291], [9.134, 9.117, 5.582], [5.703, 0.433, 16.096], [1.551, 3.405, 7.405], [7.141, 4.424, 9.686], [1.189, 8.236, 8.807], [0.97, 0.82, 13.739], [10.062, 7.067, 11.179], [6.475, 8.701, 9.934], [7.139, 3.821, 8.173], [2.799, 4.857, 12.324], [9.204, 5.132, 5.211], [1.634, 4.966, 11.217], [6.347, 9.361, 5.548], [3.873, 10.435, 5.951], [1.984, 5.048, 9.591], [2.443, 0.689, 13.261], [7.524, 7.031, 5.467], [6.458, 6.39, 11.427], [1.572, 1.787, 9.914], [2.306, 0.413, 6.093], [3.661, 0.065, 9.909], [7.704, 5.474, 5.805], [7.001, 9.549, 8.649], [0.225, 5.644, 5.598], [2.143, 3.384, 5.863], [7.676, 8.526, 6.029], [5.615, 3.677, 7.644], [6.231, 4.824, 5.399], [2.024, 1.841, 5.359], [4.957, 6.577, 9.398], [9.528, 3.937, 19.159], [0.423, 7.21, 5.142], [0.58, 5.734, 7.192], [1.295, 9.807, 5.427], [1.266, 4.502, 5.034], [0.193, 8.676, 5.867], [5.618, 7.474, 10.567], [7.503, 5.158, 11.077], [8.092, 1.569, 9.548], [8.925, 5.922, 11.022], [4.731, 1.282, 13.078], [6.001, 2.215, 13.244], [3.939, 9.78, 11.335], [9.208, 6.887, 23.132], [2.416, 4.929, 19.801], [7.458, 9.64, 24.905], [5.711, 8.351, 24.525], [4.721, 8.871, 17.764], [2.212, 4.367, 22.942], [3.887, 6.613, 21.313], [3.962, 1.957, 24.964], [6.016, 0.942, 19.231], [9.305, 6.488, 19.163], [10.182, 8.678, 15.136], [9.214, 3.108, 24.53], [0.46, 0.523, 23.431], [5.716, 4.359, 22.945], [0.464, 1.957, 24.959], [4.943, 5.644, 16.712], [0.447, 3.234, 21.282], [8.57, 8.658, 20.53], [9.209, 8.352, 24.524], [9.251, 2.332, 21.026], [3.955, 9.641, 24.9], [7.459, 7.2, 24.952], [4.185, 0.748, 21.201], [5.075, 5.306, 13.882], [3.248, 3.386, 17.471], [7.617, 6.305, 21.325], [7.46, 5.768, 23.425], [7.647, 10.21, 19.671], [7.263, 6.482, 15.062], [1.493, 7.103, 18.395], [5.742, 7.137, 20.87], [0.071, 0.651, 21.317], [4.412, 10.029, 19.319], [3.957, 7.202, 24.951], [3.96, 4.397, 24.897], [2.041, 6.93, 20.262], [2.317, 3.367, 20.93], [0.455, 9.643, 24.896], [3.958, 5.77, 23.425], [1.026, 10.03, 20.033], [0.456, 8.244, 20.786], [7.464, 1.955, 24.966], [3.96, 0.523, 23.437], [0.462, 4.398, 24.893], [0.68, 8.352, 16.933], [5.714, 9.61, 22.947], [2.21, 6.89, 23.127], [5.714, 3.106, 24.532], [2.213, 1.638, 23.143], [8.165, 1.683, 16.615], [5.71, 6.884, 23.135], [2.794, 9.024, 19.994], [2.207, 9.613, 22.942], [9.212, 4.362, 22.942], [2.213, 3.109, 24.528], [5.713, 1.634, 23.15], [4.094, 9.501, 16.025], [7.896, 9.9, 14.748], [9.21, 1.638, 23.146], [7.461, 0.52, 23.438], [0.326, 5.973, 21.273], [7.731, 9.582, 17.67], [7.501, 0.8, 21.397], [2.209, 8.354, 24.521], [1.861, 1.729, 19.511], [5.739, 2.086, 20.941], [0.459, 5.772, 23.42], [7.464, 4.396, 24.9], [9.204, 9.613, 22.945], [4.629, 4.601, 18.478], [7.91, 2.94, 18.308], [0.46, 7.202, 24.947], [2.284, 1.938, 17.704], [2.818, 6.254, 15.044], [2.535, 3.479, 14.862], [9.982, 5.056, 17.685], [9.61, 8.109, 12.344], [0.261, 9.745, 18.284], [8.512, 1.426, 12.892], [4.361, 8.218, 11.275], [8.633, 4.285, 16.826], [1.022, 1.664, 16.628], [3.453, 0.55, 17.634], [5.478, 6.346, 15.148], [5.639, 6.059, 19.32], [2.135, 4.955, 14.135], [5.946, 8.974, 20.157], [7.428, 3.17, 20.419], [9.708, 10.173, 13.418], [7.411, 0.133, 16.247], [0.351, 5.218, 14.225], [9.953, 6.625, 16.671], [4.382, 3.383, 20.291], [9.367, 6.829, 14.458], [2.243, 9.043, 16.063], [9.322, 7.042, 20.796], [8.878, 1.301, 19.246], [0.908, 4.309, 17.206], [4.942, 8.092, 14.893], [6.077, 3.456, 18.001], [7.593, 3.989, 12.207]]}, "structure_after_r2SCAN": {"cell_angstrom": [10.5, 10.5, 30.0], "elements": "O O Si O Si O O O O O Si Si O O O O O O O Si O O Si O O O O O Si O O O O Si O Si O Si O O Si O O O Si O O O Si O Si Si Si Si Si O O O O O O O O O Si Si Si Si O Si O Si O O O Hf O O O O O O O Hf Hf O O O O O Hf Hf O O O O O O Hf Hf O O Hf O Hf O O Hf Hf O Hf Hf O O Hf O Hf O O Hf O O O O O O Hf O Hf O O Hf O O O Hf O Hf Hf O O Hf Hf O Mo O O Mo O O O O O O O Mo O Mo O O Gd Mo O O O Gd O Mo O O O O O", "tags": "11101100100001111100010011001010101110101001101101000000001100000111111121221212111222211121221111211111122112211222122221212222112211121122211211111111111111111111111111111", "positions_angstrom": [[0.786, 3.64, 11.454], [10.33, 3.853, 9.084], [2.215, 0.441, 9.267], [2.556, 7.418, 8.503], [0.34, 2.74, 10.185], [5.211, 0.132, 12.041], [2.048, 0.667, 7.676], [3.734, 3.728, 5.743], [1.37, 9.611, 9.634], [0.396, 8.59, 7.459], [4.088, 7.032, 8.153], [5.14, 9.681, 6.624], [4.251, 5.845, 7.065], [2.65, 9.997, 12.293], [3.406, 2.004, 12.44], [9.585, 1.763, 10.241], [0.07, 7.472, 9.684], [0.887, 6.269, 11.739], [7.866, 5.01, 7.354], [4.957, 4.532, 6.427], [5.914, 10.472, 7.825], [8.161, 0.008, 9.175], [1.022, 4.642, 8.316], [4.654, 8.32, 7.363], [7.09, 1.939, 10.717], [3.955, 0.678, 14.293], [7.579, 8.41, 7.654], [7.849, 2.363, 8.093], [7.472, 2.429, 12.263], [9.134, 9.117, 5.582], [5.969, 0.75, 15.987], [1.551, 3.405, 7.405], [7.145, 4.455, 9.673], [1.189, 8.236, 8.807], [1.098, 1.022, 13.763], [10.097, 7.068, 11.169], [6.455, 8.724, 9.934], [7.139, 3.821, 8.173], [2.991, 4.99, 12.173], [9.204, 5.132, 5.211], [1.702, 4.974, 11.209], [6.347, 9.361, 5.548], [3.873, 10.435, 5.951], [1.997, 5.062, 9.575], [2.557, 0.836, 13.268], [7.524, 7.031, 5.467], [6.471, 6.424, 11.411], [1.625, 1.783, 9.924], [2.306, 0.413, 6.093], [3.676, 0.032, 9.886], [7.704, 5.474, 5.805], [7.001, 9.549, 8.649], [0.225, 5.644, 5.598], [2.143, 3.384, 5.863], [7.676, 8.526, 6.029], [5.615, 3.677, 7.644], [6.231, 4.824, 5.399], [2.024, 1.841, 5.359], [4.935, 6.606, 9.42], [9.886, 4.315, 19.207], [0.423, 7.21, 5.142], [0.58, 5.734, 7.192], [1.295, 9.807, 5.427], [1.266, 4.502, 5.034], [0.193, 8.676, 5.867], [5.608, 7.499, 10.58], [7.518, 5.209, 11.048], [8.139, 1.572, 9.536], [8.924, 5.987, 10.981], [4.829, 1.396, 12.998], [6.106, 2.296, 13.199], [3.978, 9.824, 11.342], [9.69, 7.342, 23.003], [2.958, 5.395, 19.73], [7.94, 10.095, 24.776], [6.193, 8.806, 24.397], [5.089, 9.218, 17.726], [2.695, 4.822, 22.813], [4.381, 7.092, 21.221], [4.444, 2.412, 24.835], [6.466, 1.378, 19.116], [9.798, 6.864, 19.067], [10.498, 8.843, 15.071], [9.697, 3.563, 24.401], [0.942, 0.978, 23.302], [6.198, 4.814, 22.816], [0.946, 2.412, 24.83], [5.311, 6.038, 16.676], [0.917, 3.659, 21.204], [9.027, 9.052, 20.363], [9.691, 8.807, 24.395], [9.724, 2.756, 20.899], [4.438, 10.096, 24.771], [7.942, 7.654, 24.823], [4.64, 1.177, 21.105], [5.447, 5.541, 13.834], [3.858, 3.72, 17.352], [8.09, 6.734, 21.218], [7.942, 6.223, 23.297], [8.083, 10.621, 19.572], [7.631, 6.726, 15.02], [1.977, 7.551, 18.35], [6.23, 7.587, 20.756], [0.544, 1.084, 21.191], [4.845, 10.459, 19.219], [4.439, 7.656, 24.823], [4.442, 4.851, 24.769], [2.533, 7.405, 20.192], [2.771, 3.801, 20.829], [0.938, 10.097, 24.767], [4.441, 6.225, 23.297], [1.452, 10.46, 19.889], [0.906, 8.69, 20.691], [7.946, 2.41, 24.838], [4.443, 0.978, 23.309], [0.944, 4.853, 24.764], [1.036, 8.68, 16.866], [6.196, 10.065, 22.818], [2.693, 7.344, 22.999], [6.197, 3.56, 24.403], [2.695, 2.092, 23.015], [8.432, 2.055, 16.539], [6.192, 7.338, 23.006], [3.228, 9.49, 19.914], [2.69, 10.068, 22.813], [9.694, 4.817, 22.813], [2.695, 3.564, 24.399], [6.195, 2.089, 23.022], [4.445, 9.771, 15.978], [8.223, 10.14, 14.77], [9.693, 2.093, 23.017], [7.944, 0.975, 23.31], [0.834, 6.416, 21.158], [8.051, 9.961, 17.612], [7.962, 1.202, 21.288], [2.691, 8.808, 24.392], [2.282, 2.192, 19.384], [6.197, 2.497, 20.839], [0.941, 6.227, 23.291], [7.947, 4.851, 24.771], [9.686, 10.068, 22.816], [5.029, 5.054, 18.474], [8.293, 3.309, 18.231], [0.943, 7.657, 24.819], [2.736, 2.382, 17.573], [3.343, 6.589, 14.881], [3.238, 3.753, 14.812], [10.488, 5.317, 17.729], [9.733, 8.14, 12.33], [0.62, 10.109, 18.187], [8.641, 1.552, 12.865], [4.381, 8.253, 11.336], [9.193, 4.548, 16.785], [1.535, 2.068, 16.432], [3.803, 0.898, 17.578], [5.836, 6.639, 15.077], [6.105, 6.514, 19.221], [2.704, 5.185, 14.076], [6.385, 9.424, 20.057], [7.864, 3.556, 20.369], [9.904, 10.285, 13.3], [7.69, 0.49, 16.186], [0.938, 5.331, 14.341], [10.569, 6.818, 16.642], [4.829, 3.793, 20.238], [9.803, 6.902, 14.45], [2.595, 9.308, 15.987], [9.805, 7.462, 20.699], [9.312, 1.704, 19.143], [1.435, 4.455, 17.475], [5.367, 8.417, 14.845], [6.522, 3.955, 18.005], [7.679, 4.058, 12.177]]}, "run_times": ["melt and quench of 2 cells with the learned potential PET-MAD, 64 runs (173 atoms): 2,677 to 6,083 s each on 4 vCPUs (AMD EPYC, Intel Xeon).", "r²SCAN relaxation in VASP, 128 runs (173 atoms): 1,698 to 10,120 s each on 16 vCPUs (AMD EPYC, Intel Xeon).", "HSE06 single point in VASP, 4 runs (173 atoms): 1,449 to 2,208 s each on 16 vCPUs (AMD EPYC, Intel Xeon)."]}